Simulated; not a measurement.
{"formula": "Si2Se", "space_group": "Cmcm", "property": "point defect", "of": {"defect": "S on Se's site"}, "method": {"name": "r²SCAN+rVV10 supercell at one k-point, searched from several starting structures in PBEsol, corrected for its size, and set against HSE06's band edges", "program": "VASP 6.6.1, with our DFT code for the band edges and the permittivity, and pydefect 0.10.1 for the correction", "known_error": "This sort of defect wasn't checked systematically, but donors' levels deeper than 0.1 eV were 0.4 eV from measured ones on average, and anion vacancies' 0.6 eV; formation energies were 0.5 eV off for Schottky and Frenkel pairs, nearly all in halides, and a like calculation of neutral oxygen vacancies was 0.8 eV off; those tests had no host whose gap r²SCAN closes."}, "notes": ["An electron that might trap itself beside it wasn't sought. Only the nearest neighbours are listed, so longer bonds may be left out."], "caution": "Some of these results are doubtful; see the notes after them.", "values": {"host_band_gap_eV": 0.5, "stable_charges": [0], "transition_levels": [], "formation_energy_with_fermi_level_at_valence_band_top_eV": {"0": 0.17}, "formation_energy_with_fermi_level_in_mid_gap_eV": 0.17, "growth_for_these_energies": {"favours_the_defect": "most", "chemical_potentials_from_elements_at_0_K_eV": {"S": -1.13, "Se": -0.76}, "in_equilibrium_with": ["the phases into which the crystal would decompose, in its place", "solid SiSe₂ (structure by analogy)", "solid SiS₂ from the Materials Project"]}}, "structure": {"cell": {"a": 3.909, "b": 19.45, "c": 3.606}, "sites": [["Si", "4c", 0, 0.0371, 0.25], ["Si", "4c", 0, 0.6048, 0.25], ["Se", "4c", 0, 0.3201, 0.25]], "relaxed_in": "r²SCAN+rVV10", "starting_structure": "a calculated one from the Alexandria database"}, "ground_state": {"method": "r²SCAN+rVV10", "program": "our DFT code", "energy_above_hull_meV_per_atom": 53, "magnetic_order": "none"}, "notes_on_the_results": {"notes": ["Charges from +2 to −2 were calculated, in a supercell of 54 atoms whose images lie 10.8 Å apart. There, at one mean-value k-point, away from Γ, VASP relaxed 14 defect structures with PBEsol, and then, with r²SCAN+rVV10, the best at each charge that the defect held. A relaxation stops, often at its first step in the second functional, once it is predicted to gain under 4 meV more in the first or 8 meV in the second, and that gain is counted. One that runs out of steps may have up to 50 meV left. The size correction (after Kumagai and Oba) uses a static permittivity of 7.0 to 10.6 by axis, from our DFT code's perturbation theory with r²SCAN. That functional gives this crystal a direct gap of only 0.07 eV, so the permittivity is a rough one, from a coarse k-mesh that avoids the points of high symmetry.", "Aligned by the mean electrostatic potential, HSE06's valence-band top lies 0.28 eV below r²SCAN+rVV10's, and its conduction-band bottom 0.18 eV above r²SCAN+rVV10's, whose gap is 0.04 eV with the supercell's settings. Since its bands meet or nearly do, r²SCAN+rVV10's edges needn't be the same states as HSE06's, so whatever rests on them is rough. Unless it is said below, a deep level stays put while those edges move, so its depth changes by that edge's shift.", "The defect is neutral at every Fermi level, with no level in the gap.", "At a charge of 0, it has 2 Si at 2.18 Å, where Se had 2 Si at 2.32 Å.", "These energies put the crystal 53 meV per atom above its competing phases of other formulas, so it is taken as level with them, which narrows the chemical potentials' range or fixes them.", "No growth is in equilibrium with so unstable a crystal. Its own atoms' chemical potentials are on average 0.05 eV higher than those that are used, and one element's may be many times that, which would shift the formation energies, but not the levels.", "The remaining notes are on the crystal's structure and ground state.", "The ground state's bands, in r²SCAN+rVV10, touch or overlap only slightly, and that functional can close a real gap."]}, "run_times": {"this_property": ["Our DFT code, r²SCAN single point, 2 runs (6 atoms): 5 s (80 k-points) and 9 s (640 k-points) on 4 vCPUs (AMD EPYC).", "Our DFT code, r²SCAN single point with band energies (6 atoms, 320 k-points, bands at 288 k-points): 5 s on 16 vCPUs (AMD EPYC).", "Our DFT code, r²SCAN single point with band energies (6 atoms, 320 k-points, bands at 4 k-points): 6 s on 4 vCPUs (AMD EPYC).", "Our DFT code, HSE06 single point with band energies, 2 runs (6 atoms, 100 k-points): 16 s (bands at 1 k-point) and 37 s (bands at 4 k-points) on 16 vCPUs (AMD EPYC).", "Our DFT code, r²SCAN single point with band energies (6 atoms, 160 k-points, bands at 4 k-points): 11 s on 4 vCPUs (Intel Xeon Platinum 8124M).", "Our DFT code, r²SCAN DFPT permittivity and Born charges with their ground state (6 atoms, 60 k-points): 2.5 min on 4 vCPUs (Intel Xeon 6975P-C).", "Our DFT code, r²SCAN DFPT Γ-point phonons with their ground state (6 atoms, 60 k-points): 5.3 min on 4 vCPUs (Intel Xeon Platinum 8488C).", "pydefect, finite-size charge corrections, 11 runs: 3 to 4 s each on 4 vCPUs (Intel Xeon), summing to 38 s.", "Its runs, timed or not, include those on the perfect crystal, and any on an element, but not those behind its hull of competing phases."]}}